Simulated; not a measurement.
{"formula": "Ta5VSb2", "space_group": "P-4m2", "property": "plasma frequency and Fermi velocity", "method": {"name": "r²SCAN", "program": "The DFT code and BoltzTraP2 26.3.1", "known_error": "In our tests on 28 metals, its plasma frequencies missed the measured ones by 13% in the median and were mostly too high, most of all in the magnets Fe and FeSn, at 1.7 and 2.6 times the measured."}, "notes": ["BoltzTraP2 interpolated the bands from 2275 irreducible k-points. The sums over the Fermi surface are at 300 K, without spin–orbit coupling. The plasma frequency is Drude's, unscreened. All electrons are taken to have one mean free path λ, which isn't calculated. Correlations that make electrons heavier are left out."], "structure": {"cell": {"a": 5.241, "c": 5.178}, "sites": [["Ta", "1a", 0, 0, 0], ["Ta", "4k", 0.2505, 0.5, 0.2457], ["V", "1d", 0, 0, 0.5], ["Sb", "2g", 0, 0.5, 0.7415]], "relaxed_in": "r²SCAN", "starting_structure": "a calculated one from the Open Quantum Materials Database"}, "values": {"plasma_frequency_eV": 2.31, "rms_fermi_velocity_1e5_m_per_s": 3.34, "resistivity_times_mean_free_path_1e-16_ohm_m2": 32.4, "lowest_plasma_frequency_eV": 2.24, "highest_plasma_frequency_eV": 2.34, "resistivity_times_mean_free_path_along_best_axis_1e-16_ohm_m2": 32.2, "resistivity_times_mean_free_path_along_worst_axis_1e-16_ohm_m2": 32.5}, "ground_state": {"method": "r²SCAN", "program": "dft", "energy_above_hull_meV_per_atom": 25, "magnetic_order": "none"}, "notes_on_the_results": {"notes": ["The plasma frequency is 2.34 eV in the ab plane and 2.24 along c, with a root mean square of 2.31. On their own k-mesh, these sums have 0.33 states per eV and atom at the Fermi level.", "The resistivity times λ is 32.5 × 10⁻¹⁶ Ω m² in the ab plane and 32.2 along c, with a harmonic mean of 32.4."]}, "run_times": {"this_property": ["r²SCAN single point with band energies, 2 runs (8 atoms, 320 k-points): 35 s (bands at 150 k-points) and 40 s (bands at 63 k-points) on 4 vCPUs (Intel Xeon).", "r²SCAN single point with band energies, 8 runs (8 atoms, 320 k-points): from 8 s (bands at 360 k-points) to 49 s (bands at 1,138 k-points) on 16 vCPUs, summing to 3.8 min.", "BoltzTraP2, band interpolation and Boltzmann transport, 5 runs (8 atoms, 9 bands): from 2 s (63 irreducible k-points) to 36 s (2,275 irreducible k-points) on 4 vCPUs (Intel Xeon), summing to 55 s.", "Together these used 70 vCPU-minutes."]}}